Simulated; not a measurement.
{"material": "amorphous Si₀.₆Sc₀.₄O₁.₈ on Si", "family": "amorphous insulators on silicon, germanium and other cubic channels", "design": {"channel": "Si", "host": "Si", "guest": "Sc", "share": 0.4, "nitrogen": 0}, "what": "one periodic stack of amorphous Si₀.₆Sc₀.₄O₁.₈ and Si(001), with two interfaces", "formula": "Sc18O97Si115", "method": "A stack is periodic, with two abrupt interfaces on Si(001), and has no native oxide, interlayer, hydrogen or fixed charge. The insulator has just enough extra anions to take the electrons of the faces' cut bonds. The insulator was melted and quenched between the faces by the learned potential PET-MAD, with every mass set to 25 u, under restraints that keep the channel whole, its back bonds free of anions, the anions apart and the film unpolarised. Then r²SCAN relaxed it for up to about eight steps at one k-point, with the channel's inner planes held, and lined up the two sides by the potentials at their atoms. The insulator's edges are medians over 6 cells of the glass alone, which PET-MAD quenched and r²SCAN relaxed. They are from PBE0 with 1/ε∞ of exact exchange, in one snapshot of PET-MAD's zero-point and 300 K vibrations. The channel's edges are HSE06's at r²SCAN's lattice, with the valence edge raised as spin–orbit coupling raises r²SCAN's. The code is our DFT code, but for the channel's lattice and spin–orbit shift and the glass's ε∞, which are VASP's.", "check_against_measurements": {"summary": "This method failed its check, against internal photoemission from one group on 12 channels and photoemission from seven groups on silicon. Between channels, a change in the insulator's conduction edge over the channel's valence edge was 0.68 eV off (root mean square), where 0.5 was allowed and predicting no change gives 0.70. A change of insulator was 0.69 eV off for electrons, against 0.64, and 0.87 for holes, against 0.92. Without silica, both were about twice as far off as predicting no change. Against internal photoemission, the conduction edges of insulators other than silica lay 0.5 eV too low on silicon, on average, and 0.5 eV too high on germanium. Barriers for holes were 0.7 eV too high on average, and Al₂O₃'s and HfO₂'s on silicon 0.9 to 2.3 eV too high. Nine of the alloy channels weren't compared, SiGe among them. The channel's gap, which the barrier for electrons subtracts, is unchecked, as are the density, the permittivity and the bonds.", "properties": {}}, "caveats": ["The potential feels no long-range field, and it sets where the ions near the interface end up, and so the interface's dipole. Melting eight pairs again in r²SCAN moved their mean barriers by up to 0.7 eV, and the standard errors leave that out.", "A stack has a gap if r²SCAN gives it over 0.3 eV at its one k-point. The others are averaged in, and the mean is unsound if they are the majority.", "By our own rule, a cell is partly crystallised if its cations' strongest Bragg peak is over half a perfect crystal's. Glassy ones have 0.15 to 0.4 of it, and some lie between.", "The hybrid's gaps of these glasses can miss those of real films by about 2 eV either way. Silica's is 9.9 eV against a measured 8.9 (Afanas'ev and Stesmans, 2000)."], "against_photoemission": "This very pair wasn't compared. In the check's Si₀.₆Hf₀.₄O₂ on Si, the insulator's conduction edge over the channel's valence edge is 0.28 eV above one group's measured value, and the barrier for holes is 1.22 eV above one group's measured value. In the check's SiO₂ on Si, the insulator's conduction edge over the channel's valence edge is 0.11 eV below the median of 3 series of measurements (whose values span 0.2 eV), and the barrier for holes is 1.13 eV above the median of 5 series of measurements (whose values span 0.5 eV). This design may miss by another amount.", "this_stack": {"electron_barrier_ev": 2.289, "hole_barrier_ev": 4.447, "r2scan_gap_at_one_k_point_ev": 0.741}, "mean_of_all_stacks": {"electron_barrier_ev": 2.176, "hole_barrier_ev": 4.56, "percent_with_a_gap": 80.0}, "partly_crystallised": false, "strongest_bragg_peak_of_the_cations": 0.182, "mean_atom_of_the_channel_faces": {"bonds_to_insulator_anions": 1.938, "bonds_to_insulator_cations": 0.0, "bonds_along_the_face": 0.0, "share_with_under_four_bonds": 0.062}, "largest_force_left_ev_angstrom": 0.057, "quench_ps": 13.8, "structure_from_learned_potential": {"lattice_angstrom": [[10.88, 0.0, 0.0], [0.0, 10.88, 0.0], [0.0, 0.0, 32.013]], "sites_fractional": [["Si", 0.9693, 0.9768, 0.4279], ["Si", 0.2771, 0.2801, 0.4106], ["Si", 0.0258, 0.5273, 0.4314], ["Si", 0.2301, 0.7401, 0.4267], ["Si", 0.5342, 0.0195, 0.4215], ["Si", 0.7335, 0.2316, 0.4209], ["Si", 0.4793, 0.4793, 0.4277], ["Si", 0.7485, 0.7773, 0.4226], ["Si", 0.1152, 0.3845, 0.3825], ["Si", 0.3768, 0.1157, 0.3821], ["Si", 0.1168, 0.8747, 0.3845], ["Si", 0.3765, 0.6291, 0.3859], ["Si", 0.6215, 0.3773, 0.3829], ["Si", 0.8772, 0.1224, 0.3818], ["Si", 0.6269, 0.8817, 0.3751], ["Si", 0.8701, 0.6242, 0.3885], ["Si", 0.9998, 0.2498, 0.3404], ["Si", 0.2441, 0.9958, 0.341], ["Si", 0.9952, 0.7466, 0.3417], ["Si", 0.2534, 0.505, 0.3408], ["Si", 0.4998, 0.2504, 0.3398], ["Si", 0.7559, 0.0051, 0.3368], ["Si", 0.497, 0.7481, 0.3397], ["Si", 0.7505, 0.5013, 0.3419], ["Si", 0.125, 0.125, 0.2974], ["Si", 0.375, 0.375, 0.2974], ["Si", 0.125, 0.625, 0.2974], ["Si", 0.375, 0.875, 0.2974], ["Si", 0.625, 0.125, 0.2974], ["Si", 0.875, 0.375, 0.2974], ["Si", 0.625, 0.625, 0.2974], ["Si", 0.875, 0.875, 0.2974], ["Si", 0.0, 0.0, 0.2549], ["Si", 0.25, 0.25, 0.2549], ["Si", 0.0, 0.5, 0.2549], ["Si", 0.25, 0.75, 0.2549], ["Si", 0.5, 0.0, 0.2549], ["Si", 0.75, 0.25, 0.2549], ["Si", 0.5, 0.5, 0.2549], ["Si", 0.75, 0.75, 0.2549], ["Si", 0.125, 0.375, 0.2124], ["Si", 0.375, 0.125, 0.2124], ["Si", 0.125, 0.875, 0.2124], ["Si", 0.375, 0.625, 0.2124], ["Si", 0.625, 0.375, 0.2124], ["Si", 0.875, 0.125, 0.2124], ["Si", 0.625, 0.875, 0.2124], ["Si", 0.875, 0.625, 0.2124], ["Si", 0.0, 0.25, 0.1699], ["Si", 0.25, 0.0, 0.1699], ["Si", 0.0, 0.75, 0.1699], ["Si", 0.25, 0.5, 0.1699], ["Si", 0.5, 0.25, 0.1699], ["Si", 0.75, 0.0, 0.1699], ["Si", 0.5, 0.75, 0.1699], ["Si", 0.75, 0.5, 0.1699], ["Si", 0.125, 0.125, 0.1274], ["Si", 0.375, 0.375, 0.1274], ["Si", 0.125, 0.625, 0.1274], ["Si", 0.375, 0.875, 0.1274], ["Si", 0.625, 0.125, 0.1274], ["Si", 0.875, 0.375, 0.1274], ["Si", 0.625, 0.625, 0.1274], ["Si", 0.875, 0.875, 0.1274], ["Si", 0.005, 0.9917, 0.0816], ["Si", 0.2529, 0.249, 0.0849], ["Si", 0.9937, 0.5039, 0.0852], ["Si", 0.2496, 0.7522, 0.0831], ["Si", 0.4945, 0.0031, 0.0847], ["Si", 0.7609, 0.2426, 0.0849], ["Si", 0.5024, 0.4953, 0.0856], ["Si", 0.7508, 0.7537, 0.085], ["Si", 0.1144, 0.3676, 0.0466], ["Si", 0.3793, 0.1317, 0.0391], ["Si", 0.1331, 0.8726, 0.0342], ["Si", 0.3738, 0.6183, 0.0441], ["Si", 0.6388, 0.3738, 0.0456], ["Si", 0.8773, 0.1133, 0.0386], ["Si", 0.6128, 0.8696, 0.0445], ["Si", 0.885, 0.6416, 0.0411], ["Si", 0.0265, 0.2242, 0.9994], ["Si", 0.2444, 0.0243, 0.9934], ["Si", 0.0329, 0.7209, 0.9877], ["Si", 0.2262, 0.505, 0.0076], ["Si", 0.5418, 0.2341, 0.0015], ["Si", 0.719, 0.0051, 0.0016], ["Si", 0.5116, 0.7229, 0.0005], ["Si", 0.7352, 0.5306, 0.0071], ["Sc", 0.9376, 0.7397, 0.8783], ["O", 0.7761, 0.4265, 0.7277], ["O", 0.9699, 0.6764, 0.7577], ["O", 0.3033, 0.5641, 0.8335], ["O", 0.5288, 0.5215, 0.4713], ["Si", 0.7217, 0.8648, 0.9146], ["O", 0.1651, 0.0974, 0.8148], ["O", 0.002, 0.0137, 0.4745], ["O", 0.6584, 0.0605, 0.6585], ["O", 0.7219, 0.578, 0.544], ["O", 0.7491, 0.9259, 0.9596], ["Sc", 0.6434, 0.781, 0.8063], ["Si", 0.6786, 0.2094, 0.647], ["O", 0.2046, 0.4736, 0.6077], ["O", 0.8432, 0.7173, 0.5996], ["O", 0.1488, 0.3847, 0.5368], ["O", 0.9699, 0.4818, 0.8092], ["O", 0.9848, 0.2878, 0.955], ["Si", 0.1006, 0.208, 0.7018], ["O", 0.6855, 0.2102, 0.5976], ["Si", 0.4456, 0.5469, 0.8166], ["O", 0.6437, 0.2257, 0.8018], ["O", 0.6105, 0.8264, 0.6887], ["O", 0.2296, 0.7575, 0.7787], ["O", 0.7491, 0.7132, 0.9164], ["O", 0.5006, 0.9423, 0.4627], ["O", 0.961, 0.4629, 0.6732], ["Si", 0.5415, 0.3732, 0.9134], ["O", 0.2748, 0.805, 0.4689], ["O", 0.566, 0.3005, 0.6638], ["Sc", 0.366, 0.2637, 0.6542], ["Si", 0.0105, 0.433, 0.5263], ["O", 0.3527, 0.9427, 0.7763], ["O", 0.4167, 0.5201, 0.7668], ["Si", 0.785, 0.2668, 0.5117], ["O", 0.9427, 0.3162, 0.8728], ["O", 0.4679, 0.7711, 0.5166], ["O", 0.5296, 0.3132, 0.9585], ["O", 0.3371, 0.8096, 0.7018], ["O", 0.2837, 0.4181, 0.9704], ["O", 0.6175, 0.2827, 0.8818], ["Sc", 0.9099, 0.8447, 0.7799], ["O", 0.1682, 0.3321, 0.9023], ["O", 0.9824, 0.277, 0.7228], ["O", 0.2784, 0.7861, 0.8745], ["Si", 0.8448, 0.6526, 0.5524], ["Sc", 0.3332, 0.0374, 0.5876], ["O", 0.798, 0.4982, 0.9613], ["Sc", 0.496, 0.9523, 0.6512], ["O", 0.8974, 0.9042, 0.6547], ["O", 0.3823, 0.0929, 0.6555], ["O", 0.316, 0.8785, 0.6269], ["Si", 0.0384, 0.2601, 0.9084], ["O", 0.4013, 0.3949, 0.8986], ["Sc", 0.5667, 0.4793, 0.5301], ["O", 0.1297, 0.6057, 0.9888], ["O", 0.391, 0.1622, 0.7922], ["Si", 0.634, 0.334, 0.8345], ["O", 0.9371, 0.9577, 0.7288], ["O", 0.3016, 0.9464, 0.5368], ["Si", 0.8937, 0.4364, 0.8495], ["O", 0.6726, 0.9146, 0.5207], ["Si", 0.2667, 0.3842, 0.571], ["O", 0.6966, 0.1, 0.738], ["Si", 0.345, 0.8102, 0.7519], ["O", 0.1357, 0.128, 0.9859], ["O", 0.6288, 0.1184, 0.9874], ["Si", 0.3206, 0.8103, 0.518], ["O", 0.6544, 0.7512, 0.461], ["O", 0.1923, 0.1496, 0.7367], ["O", 0.0926, 0.6527, 0.8498], ["O", 0.001, 0.4716, 0.4769], ["O", 0.814, 0.7177, 0.8216], ["Sc", 0.4103, 0.8835, 0.9113], ["O", 0.3096, 0.9833, 0.9507], ["Si", 0.4354, 0.0299, 0.8091], ["Sc", 0.943, 0.0352, 0.8561], ["O", 0.9784, 0.5593, 0.5545], ["O", 0.5174, 0.4194, 0.8258], ["O", 0.1963, 0.5159, 0.7323], ["Si", 0.2708, 0.4247, 0.9204], ["O", 0.2976, 0.2459, 0.5921], ["O", 0.1252, 0.8748, 0.6849], ["Si", 0.2422, 0.1851, 0.7835], ["O", 0.618, 0.5027, 0.9087], ["O", 0.8217, 0.0591, 0.8112], ["Si", 0.6953, 0.0918, 0.7874], ["O", 0.2449, 0.3375, 0.7824], ["Sc", 0.6841, 0.0484, 0.5706], ["O", 0.3944, 0.4369, 0.5535], ["Sc", 0.7486, 0.9568, 0.7056], ["O", 0.2364, 0.5665, 0.9109], ["Si", 0.7497, 0.5642, 0.9193], ["O", 0.2498, 0.7044, 0.5434], ["O", 0.997, 0.7455, 0.9394], ["O", 0.84, 0.9053, 0.886], ["O", 0.057, 0.8231, 0.597], ["Si", 0.0081, 0.9601, 0.6848], ["O", 0.1927, 0.6704, 0.6499], ["O", 0.8076, 0.2844, 0.4606], ["Sc", 0.1121, 0.6008, 0.785], ["O", 0.6282, 0.13, 0.4343], ["Sc", 0.2121, 0.9138, 0.8273], ["O", 0.8649, 0.5426, 0.8852], ["O", 0.526, 0.6607, 0.8306], ["O", 0.5932, 0.8901, 0.8928], ["O", 0.7854, 0.121, 0.5213], ["Sc", 0.1375, 0.6604, 0.5854], ["O", 0.852, 0.9554, 0.5775], ["O", 0.6735, 0.6431, 0.7519], ["O", 0.5807, 0.9971, 0.8048], ["O", 0.7579, 0.4188, 0.8276], ["O", 0.7396, 0.8669, 0.7611], ["O", 0.4862, 0.761, 0.7558], ["Sc", 0.8274, 0.5649, 0.7727], ["O", 0.8867, 0.7576, 0.5197], ["O", 0.0495, 0.0979, 0.6719], ["O", 0.3917, 0.3638, 0.7118], ["Si", 0.3096, 0.4284, 0.7477], ["O", 0.1814, 0.3039, 0.6741], ["O", 0.1314, 0.6306, 0.437], ["O", 0.6218, 0.621, 0.9924], ["Sc", 0.8657, 0.9373, 0.5116], ["Sc", 0.1376, 0.4902, 0.6679], ["O", 0.8498, 0.8814, 0.4389], ["O", 0.3774, 0.9894, 0.853], ["O", 0.4603, 0.7703, 0.9568], ["Si", 0.9142, 0.8486, 0.6058], ["Si", 0.8795, 0.3601, 0.6971], ["O", 0.37, 0.3713, 0.4342], ["Si", 0.2384, 0.8072, 0.6623], ["O", 0.9049, 0.3323, 0.5335], ["O", 0.5373, 0.5913, 0.6894], ["Si", 0.576, 0.843, 0.4923], ["O", 0.0405, 0.1175, 0.8983], ["O", 0.0252, 0.8839, 0.8331], ["O", 0.6547, 0.3281, 0.5212], ["Si", 0.5791, 0.7064, 0.7178], ["Sc", 0.5756, 0.4285, 0.7101], ["O", 0.8037, 0.2651, 0.6678], ["Si", 0.2301, 0.6466, 0.8692], ["O", 0.5113, 0.9942, 0.5913]]}, "structure_after_r2scan": {"lattice_angstrom": [[10.88, 0.0, 0.0], [0.0, 10.88, 0.0], [0.0, 0.0, 32.013]], "sites_fractional": [["Si", 0.9691, 0.9767, 0.4272], ["Si", 0.2814, 0.2842, 0.4095], ["Si", 0.0263, 0.5274, 0.4308], ["Si", 0.2293, 0.7381, 0.4263], ["Si", 0.5357, 0.0207, 0.421], ["Si", 0.7337, 0.2308, 0.4206], ["Si", 0.4806, 0.4796, 0.4272], ["Si", 0.7494, 0.7777, 0.422], ["Si", 0.1149, 0.3844, 0.3825], ["Si", 0.3772, 0.1151, 0.3823], ["Si", 0.1169, 0.8741, 0.3848], ["Si", 0.3766, 0.629, 0.3861], ["Si", 0.622, 0.3769, 0.3832], ["Si", 0.8773, 0.1227, 0.3819], ["Si", 0.6272, 0.8819, 0.3751], ["Si", 0.8701, 0.6234, 0.3888], ["Si", 0.9998, 0.2496, 0.34], ["Si", 0.2441, 0.9956, 0.3408], ["Si", 0.9951, 0.7464, 0.3417], ["Si", 0.2541, 0.5049, 0.3406], ["Si", 0.5003, 0.2511, 0.3397], ["Si", 0.7561, 0.005, 0.3367], ["Si", 0.4969, 0.7481, 0.3396], ["Si", 0.7506, 0.5008, 0.3417], ["Si", 0.125, 0.125, 0.2974], ["Si", 0.375, 0.375, 0.2974], ["Si", 0.125, 0.625, 0.2974], ["Si", 0.375, 0.875, 0.2974], ["Si", 0.625, 0.125, 0.2974], ["Si", 0.875, 0.375, 0.2974], ["Si", 0.625, 0.625, 0.2974], ["Si", 0.875, 0.875, 0.2974], ["Si", 0.0, 0.0, 0.2549], ["Si", 0.25, 0.25, 0.2549], ["Si", 0.0, 0.5, 0.2549], ["Si", 0.25, 0.75, 0.2549], ["Si", 0.5, 0.0, 0.2549], ["Si", 0.75, 0.25, 0.2549], ["Si", 0.5, 0.5, 0.2549], ["Si", 0.75, 0.75, 0.2549], ["Si", 0.125, 0.375, 0.2124], ["Si", 0.375, 0.125, 0.2124], ["Si", 0.125, 0.875, 0.2124], ["Si", 0.375, 0.625, 0.2124], ["Si", 0.625, 0.375, 0.2124], ["Si", 0.875, 0.125, 0.2124], ["Si", 0.625, 0.875, 0.2124], ["Si", 0.875, 0.625, 0.2124], ["Si", 0.0, 0.25, 0.1699], ["Si", 0.25, 0.0, 0.1699], ["Si", 0.0, 0.75, 0.1699], ["Si", 0.25, 0.5, 0.1699], ["Si", 0.5, 0.25, 0.1699], ["Si", 0.75, 0.0, 0.1699], ["Si", 0.5, 0.75, 0.1699], ["Si", 0.75, 0.5, 0.1699], ["Si", 0.125, 0.125, 0.1274], ["Si", 0.375, 0.375, 0.1274], ["Si", 0.125, 0.625, 0.1274], ["Si", 0.375, 0.875, 0.1274], ["Si", 0.625, 0.125, 0.1274], ["Si", 0.875, 0.375, 0.1274], ["Si", 0.625, 0.625, 0.1274], ["Si", 0.875, 0.875, 0.1274], ["Si", 0.005, 0.9923, 0.0817], ["Si", 0.2529, 0.2489, 0.0854], ["Si", 0.9943, 0.5037, 0.0856], ["Si", 0.2493, 0.7523, 0.0833], ["Si", 0.4947, 0.0037, 0.085], ["Si", 0.7605, 0.2432, 0.0853], ["Si", 0.5016, 0.4967, 0.086], ["Si", 0.7508, 0.7539, 0.0852], ["Si", 0.1148, 0.368, 0.0471], ["Si", 0.3799, 0.1336, 0.0395], ["Si", 0.1338, 0.8738, 0.0341], ["Si", 0.3741, 0.6192, 0.0441], ["Si", 0.6391, 0.3762, 0.0464], ["Si", 0.8773, 0.1152, 0.0388], ["Si", 0.6136, 0.871, 0.0447], ["Si", 0.8855, 0.6417, 0.0414], ["Si", 0.0279, 0.2249, 0.0001], ["Si", 0.2457, 0.0261, 0.9944], ["Si", 0.0331, 0.7219, 0.9896], ["Si", 0.2258, 0.5058, 0.0085], ["Si", 0.5421, 0.237, 0.0031], ["Si", 0.7185, 0.0082, 0.0026], ["Si", 0.512, 0.7253, 0.0012], ["Si", 0.7348, 0.5325, 0.0078], ["Sc", 0.9404, 0.7413, 0.8805], ["O", 0.7733, 0.4251, 0.7281], ["O", 0.9685, 0.6798, 0.7587], ["O", 0.3053, 0.5619, 0.8341], ["O", 0.5301, 0.5209, 0.4713], ["Si", 0.7234, 0.8686, 0.9154], ["O", 0.167, 0.0952, 0.8142], ["O", 0.0024, 0.0126, 0.4743], ["O", 0.6531, 0.0618, 0.66], ["O", 0.7215, 0.5751, 0.5447], ["O", 0.7495, 0.9302, 0.9603], ["Sc", 0.6416, 0.7783, 0.8058], ["Si", 0.6761, 0.2083, 0.6466], ["O", 0.2044, 0.4718, 0.6077], ["O", 0.8421, 0.7153, 0.5996], ["O", 0.1484, 0.3859, 0.5365], ["O", 0.9673, 0.4845, 0.8098], ["O", 0.985, 0.2895, 0.9558], ["Si", 0.0973, 0.2068, 0.7014], ["O", 0.6852, 0.2062, 0.5974], ["Si", 0.4459, 0.5406, 0.8163], ["O", 0.655, 0.2165, 0.8069], ["O", 0.6071, 0.8265, 0.6885], ["O", 0.2298, 0.7565, 0.7795], ["O", 0.7502, 0.7169, 0.9173], ["O", 0.4999, 0.9427, 0.4622], ["O", 0.958, 0.462, 0.6738], ["Si", 0.5413, 0.3773, 0.9151], ["O", 0.2751, 0.804, 0.4685], ["O", 0.5635, 0.2996, 0.6632], ["Sc", 0.3632, 0.2633, 0.6534], ["Si", 0.0095, 0.4326, 0.5255], ["O", 0.3541, 0.9406, 0.7755], ["O", 0.4144, 0.5175, 0.7666], ["Si", 0.7863, 0.2661, 0.5111], ["O", 0.9403, 0.3193, 0.8738], ["O", 0.4684, 0.7715, 0.5165], ["O", 0.5306, 0.3187, 0.9603], ["O", 0.3333, 0.804, 0.7018], ["O", 0.2831, 0.4193, 0.9709], ["O", 0.6173, 0.286, 0.8839], ["Sc", 0.9051, 0.8514, 0.7813], ["O", 0.1668, 0.3374, 0.9024], ["O", 0.9793, 0.2749, 0.7228], ["O", 0.2816, 0.786, 0.8743], ["Si", 0.8441, 0.6505, 0.5523], ["Sc", 0.3303, 0.0366, 0.5865], ["O", 0.7972, 0.5007, 0.9617], ["Sc", 0.4942, 0.9524, 0.6502], ["O", 0.896, 0.9031, 0.654], ["O", 0.3799, 0.0929, 0.6553], ["O", 0.3147, 0.8781, 0.6271], ["Si", 0.0382, 0.264, 0.9091], ["O", 0.4016, 0.3966, 0.8995], ["Sc", 0.5671, 0.4772, 0.5295], ["O", 0.1296, 0.6059, 0.9891], ["O", 0.3919, 0.16, 0.7901], ["Si", 0.6345, 0.3315, 0.8361], ["O", 0.9353, 0.9571, 0.7283], ["O", 0.2993, 0.9435, 0.5367], ["Si", 0.8912, 0.4392, 0.8502], ["O", 0.6718, 0.914, 0.5197], ["Si", 0.2658, 0.3838, 0.5704], ["O", 0.6989, 0.101, 0.7392], ["Si", 0.344, 0.8074, 0.7518], ["O", 0.1366, 0.1294, 0.9861], ["O", 0.6277, 0.1209, 0.988], ["Si", 0.3207, 0.808, 0.5173], ["O", 0.6549, 0.7503, 0.4605], ["O", 0.1896, 0.1478, 0.736], ["O", 0.0945, 0.6537, 0.8502], ["O", 0.9988, 0.4707, 0.4765], ["O", 0.8121, 0.7207, 0.8213], ["Sc", 0.4119, 0.8864, 0.9123], ["O", 0.3103, 0.9865, 0.9511], ["Si", 0.4358, 0.0286, 0.8081], ["Sc", 0.9469, 0.0351, 0.857], ["O", 0.9774, 0.5578, 0.5545], ["O", 0.5151, 0.4101, 0.8243], ["O", 0.1931, 0.5145, 0.7324], ["Si", 0.2709, 0.4275, 0.9211], ["O", 0.2952, 0.2452, 0.5916], ["O", 0.1237, 0.8748, 0.6848], ["Si", 0.2422, 0.1828, 0.7824], ["O", 0.6168, 0.5071, 0.9093], ["O", 0.8257, 0.0413, 0.8102], ["Si", 0.6987, 0.0848, 0.7883], ["O", 0.2439, 0.335, 0.7818], ["Sc", 0.6829, 0.0474, 0.5681], ["O", 0.3945, 0.4361, 0.5538], ["Sc", 0.746, 0.9575, 0.7055], ["O", 0.2384, 0.5699, 0.9117], ["Si", 0.7486, 0.5679, 0.9201], ["O", 0.2506, 0.7023, 0.5432], ["O", 0.9981, 0.7471, 0.9407], ["O", 0.8433, 0.9072, 0.8872], ["O", 0.0559, 0.8216, 0.5967], ["Si", 0.0057, 0.9591, 0.6841], ["O", 0.1898, 0.6697, 0.6495], ["O", 0.8084, 0.2842, 0.4603], ["Sc", 0.1092, 0.6022, 0.7856], ["O", 0.6302, 0.129, 0.4356], ["Sc", 0.2143, 0.9111, 0.8274], ["O", 0.8636, 0.5461, 0.8856], ["O", 0.5303, 0.6522, 0.8297], ["O", 0.595, 0.8942, 0.8934], ["O", 0.7878, 0.12, 0.5208], ["Sc", 0.1369, 0.6586, 0.5845], ["O", 0.8491, 0.9532, 0.5769], ["O", 0.674, 0.6447, 0.7511], ["O", 0.5808, 0.9938, 0.8046], ["O", 0.7549, 0.4207, 0.8288], ["O", 0.7359, 0.8666, 0.7603], ["O", 0.4845, 0.7576, 0.7555], ["Sc", 0.8268, 0.568, 0.7725], ["O", 0.886, 0.7559, 0.52], ["O", 0.0466, 0.0971, 0.6713], ["O", 0.389, 0.3638, 0.7109], ["Si", 0.3071, 0.4271, 0.7471], ["O", 0.1779, 0.3037, 0.6741], ["O", 0.1311, 0.6306, 0.4391], ["O", 0.6223, 0.6237, 0.9927], ["Sc", 0.8664, 0.9361, 0.5102], ["Sc", 0.1341, 0.4894, 0.6676], ["O", 0.8494, 0.8819, 0.4392], ["O", 0.3782, 0.9893, 0.8521], ["O", 0.4611, 0.7722, 0.9571], ["Si", 0.9128, 0.8472, 0.6049], ["Si", 0.8761, 0.3585, 0.6974], ["O", 0.371, 0.3721, 0.4355], ["Si", 0.2361, 0.806, 0.662], ["O", 0.9053, 0.3312, 0.5338], ["O", 0.5355, 0.5897, 0.6893], ["Si", 0.5754, 0.8423, 0.4911], ["O", 0.0422, 0.1215, 0.8984], ["O", 0.028, 0.8841, 0.8344], ["O", 0.6555, 0.3255, 0.5215], ["Si", 0.5777, 0.7056, 0.7172], ["Sc", 0.5741, 0.4272, 0.7093], ["O", 0.8008, 0.2639, 0.6678], ["Si", 0.2325, 0.6467, 0.8693], ["O", 0.5091, 0.9962, 0.5908]]}, "definitions": "The barrier for holes is the channel's valence edge less the insulator's, and that for electrons is the insulator's conduction edge less the channel's. By our own rule, the glass's valence edge passes over one filled level for every 20 anions, which in oxides usually puts it 0.2 to 0.7 eV under the highest, and with nitrogen can put it further. Its conduction edge passes over up to as many empty levels that are spread over fewer than ten atoms.", "run_times": ["r²SCAN and HSE06 on the channel's crystal in our DFT code (8 atoms): 26 s on 16 vCPUs (Intel Xeon).", "melt, quench and vibrations of the glass with PET-MAD, 6 runs (112 atoms): 978 to 3,005 s each on 4 vCPUs (AMD EPYC, Intel Xeon).", "r²SCAN relaxation of the glass in our DFT code, 6 runs (112 atoms): 117 to 459 s each on 16 vCPUs (AMD EPYC).", "levels of the glass in our DFT code, once with HSE06 and twice with dielectric-dependent PBE0, 6 runs (112 atoms): 226 to 379 s each on 16 vCPUs (AMD EPYC, Intel Xeon).", "melt and quench of the insulator on the channel with PET-MAD, 10 runs (230 atoms): 698 to 2,153 s each on 16 vCPUs (AMD EPYC, Intel Xeon).", "r²SCAN relaxation of the stack in our DFT code, 10 runs (230 atoms): 158 to 344 s each on 16 vCPUs (AMD EPYC, Intel Xeon)."]}